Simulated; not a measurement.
{"formula": "Ba2Pt3NbO12", "space_group": "C2", "property": "band gap", "method": {"name": "HSE06, without phonons or spin–orbit coupling", "program": "dft", "known_error": "In our tests HSE06 and r²SCAN disagreed on which magnets are half-metals, as on Co₂MnSi and Co₂FeSi, and we have no test of one spin's gap against measurement."}, "notes": ["HSE06 exaggerates a metal's splitting of the spins, and can make a half-metal of one that really has no such gap, or no moments.", "The calculation keeps the crystal's symmetry, so it could miss a gap that needs orbitals or charges to order, or atoms to pair.", "Spin–orbit coupling, which is left out, can open a gap in a partly filled 4d or 5d shell.", "The remaining notes are on the crystal's structure and ground state.", "Without a U, r²SCAN can turn an insulating oxide or halide with moments into a metal.", "The magnetic orders were compared without spin–orbit coupling, which is strong on Pt, and can change which is lowest.", "r²SCAN can give a metal moments that are too large, or that the real one lacks, and can choose the wrong order."], "caution": "The crystal's structure or ground state is in some doubt; see the notes after the results.", "structure": {"cell": {"a": 12.188, "b": 7.095, "c": 7.31, "beta": 124.23}, "sites": [["Ba", "4c", 0.1093, 0, 0.356], ["Pt", "2a", 0, 0.58, 0], ["Pt", "4c", 0.2478, 0.8353, 0.9889], ["Nb", "2b", 0, 0.5684, 0.5], ["O", "4c", 0.0804, 0.5953, 0.3255], ["O", "4c", 0.1164, 0.7954, 0.0582], ["O", "4c", 0.1183, 0.7959, 0.6698], ["O", "4c", 0.1203, 0.371, 0.0741], ["O", "4c", 0.1299, 0.3921, 0.6937], ["O", "4c", 0.1699, 0.086, 0.9223]], "relaxed_in": "r²SCAN", "starting_structure": "a calculated one from the Alexandria database"}, "values": {"band_gap_eV": 0.0, "gap_of_one_spin_eV": 2.92, "sizes_of_the_largest_moments_within_atomic_spheres_μB": {"O": 0.46, "Pt": 0.3}}, "ground_state": {"method": "r²SCAN", "program": "dft", "energy_above_hull_meV_per_atom": 103, "band_gap_eV": 0.0, "band_gap_with_spin_orbit_eV": 0.0, "magnetic_order": "ferromagnetic", "kind_of_order_is_decided_in_this_method": false}, "notes_on_the_results": {"notes": ["The bands touch, cross or nearly do, so any gap is under 0.05 eV.", "The band edges aren't followed once the gap has closed, so how far the bands overlap or have crossed is unknown.", "It is a half-metal in HSE06: the majority spin has a gap of 2.92 eV, with the Fermi level about 0.5 eV above the gap's lower edge.", "In r²SCAN it is a half-metal too.", "The remaining notes are on the crystal's structure and ground state.", "The crystal's relaxation began in space group R-3m with 18 atoms in the primitive cell, and didn't keep that symmetry.", "The magnetic order is undecided, since the lowest states are too close to rank with confidence.", "Spin–orbit coupling takes the ground state's density of states at the Fermi level from 0.19 to 0.25 per eV per atom."]}, "run_times": {"this_property": ["HSE06 single point with band energies (18 atoms, 60 k-points, bands at 11 k-points, spin-polarised): 99 s on 16 vCPUs (AMD EPYC).", "PBEsol+U single point (18 atoms, 2×2×2 k-mesh, spin-polarised): 8 s on 4 vCPUs (AMD EPYC).", "HSE06 single point (18 atoms, 60 k-points, spin-polarised): 58 s on 16 vCPUs (AMD EPYC).", "Together these used 42 vCPU-minutes."]}}